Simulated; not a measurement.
{"title": "an adsorbed Cu atom taking H from the terrace, and leaving as CuH, on Cu(111) with 1 H on the cell's terrace", "sort": "a metal adatom's uptake of a ligand, and its desorption", "process": "chemical etching, by neutral molecules or atoms in a vacuum, with no ions, light or solvent", "equation": "*Cu + *H → CuH(g)", "notation": "A star marks an atom or group that is bound to the metal, and (g) one molecule in the gas. The adatom is written with every ligand that touches it, whether or not that also touches the terrace.", "surface": "Cu(111), with one Cu adatom as *Cu, and 1 further H on the terrace in each cell (1.1 per nm²). A learned potential relaxed 168 arrangements, and DFT 3 of the lowest that have just those ligands on the adatom, a further H near it and a whole terrace. The lowest that kept those ligands and the terrace in DFT is used, and another form may be lower.", "series": [{"series": "A metal's adatom takes a ligand from the terrace and desorbs (the element that it takes: H; the atoms of that element that it already has: 0; its other ligands, which are O atoms: 0; the atoms of that element on the cell's terrace: 1)", "what_changes": "the metal and its face", "here": "Cu on Cu(111)"}, {"series": "A metal's adatom takes a ligand from the terrace and desorbs (the metal and its face: Cu on Cu(111); the atoms of that element that it already has: 0; its other ligands, which are O atoms: 0; the atoms of that element on the cell's terrace: 1)", "what_changes": "the element that it takes", "here": "H"}, {"series": "A metal's adatom takes a ligand from the terrace and desorbs (the metal and its face: Cu on Cu(111); the element that it takes: H; its other ligands, which are O atoms: 0; the atoms of that element on the cell's terrace: 1)", "what_changes": "the atoms of that element that it already has", "here": 0}], "method": {"slab": "The slab was cut from the bulk crystal, with 4 atomic layers. The lowest 2 are held at the bulk's places. For this record DFT relaxed all but the 32 held atoms of the slab's 66 (Cu₆₅H), in a periodic cell of 10.07 by 10.07 Å at 120° (0.88 nm²) that is 20 Å high.", "dft": "Plane-wave PAW DFT, with a cutoff of 510 eV (around which the plane waves fade out), a 4×4 mesh of k-points shifted from Γ by 0.5 and 0.5 of a step, Gaussian smearing of 0.2 eV and a dipole correction. Each gas is one molecule in a box, at the same cutoff. Structures were converged on r²SCAN+rVV10's own forces, to 0.03 eV/Å unless a doubt says otherwise, by our optimiser, in which a learned potential only chooses the next point. Each energy is then a single point with a search for lower electronic states, magnetic ones included. The values in rev-vdW-DF2 and RPBE are such single points on r²SCAN+rVV10's structures, and not those methods' own minima or saddles. RPBE has no dispersion term, so can put a state that dispersion binds, as it does a large adsorbed molecule, far too high.", "search": "Paths were searched with the potential PET-MAD (PET-MAD-S 1.6, learned from r²SCAN without spin), with D3(BJ) added. From 2 choices of reacting atoms it relaxed 95 poses with the bonds half made, tried to climb from 2 of them to saddles, and drove the bonds from 10 other starts, and found 6 paths, repeats included. The choices were of these sorts: with H pulled along the terrace; with H pulled off the terrace. 4 of the lowest paths were then tried in DFT. The record gives the lowest, preferring those without side reactions. Each saddle has a negative curvature in DFT, and was followed down on both sides. A lower path, or another reaction altogether, may exist. Beside those counts, a second search from 22 new starts, with another learned potential, offered DFT one further path. Lastly, a learned potential tried 242 hops, turns and uptakes, in search of a lower route, with any minima that the terrace's symmetry or an exchange of like atoms relates taken as one. That gave none.", "zero_point_terms": "They are harmonic, from the vibrations of 8 atoms at and around the reacting bonds, with all the others held.", "warnings": "The optimiser's points go through the program's interface for dynamics, which can warn of a trajectory's energy whenever the search jumps to an unrelated structure. A real change of electronic state at a given structure shows against its single point, and is then listed as a doubt."}, "known_errors": ["This sort of step hasn't been checked against measurements. In a related check of 14 measured bonds of H, O, Cl and I atoms to metals, r²SCAN+rVV10 overbound by a mean 12% (28% in the four with a halogen), where RPBE erred by 5%.", "In 25 such steps whose site and path were searched again, from other seeds and harder, the barrier moved by a mean 0.09 eV (16%). It fell by 0.1 to 0.2 eV in four, and rose by 0.1 to 0.5 eV in six. ", "Energies are electronic ones, extrapolated to no smearing, with no zero-point, thermal or entropy terms and no spin–orbit coupling. They hold for this slab and coverage, and the slab's size wasn't varied for this case.", "The adatom stands for one that a step edge, an ion or earlier etching has supplied, and the cost of making it isn't included. Real metals often etch through a thicker reacted layer, or as dimers and trimers, which weren't calculated."], "reacting_bonds": {"mechanism_searched": "The adatom binds one more H, which may also stay bound to the terrace. The path ends at the adsorbed CuH, if that has a minimum, and the desorption is then given only as an energy.", "bonds_to_form": ["Cu65–H66"], "bonds_free_to_break_or_stay": ["Cu51–H66", "Cu63–H66", "Cu62–H66"]}, "outcome": "One saddle was found on the path. The step's largest rise is from the surface before the step to the products apart. The path's end is barely a minimum, and would hardly last. The barrier counts from before a move of 2.6 Å to the path's start, whose own saddle wasn't located. At the path's end the new ligand is on 3 terrace atoms.", "values": [{"quantity": "barrier", "definition": "The energy of the saddle less that of the surface before the step.", "eV": {"r²SCAN+rVV10": 0.23, "rev-vdW-DF2": 0.24, "RPBE": 0.24}, "agreement": "The slab's 2 methods with dispersion span 0.01 eV, or 4% of r²SCAN+rVV10's value.", "zero_point_term_to_add_eV": {"r²SCAN+rVV10": -0.04}}, {"quantity": "reverse barrier", "definition": "The energy of the saddle less that of the path's end.", "eV": {"r²SCAN+rVV10": 0.02, "rev-vdW-DF2": 0.01, "RPBE": 0.0}, "agreement": "The slab's 2 methods with dispersion span 0.01 eV.", "zero_point_term_to_add_eV": {"r²SCAN+rVV10": 0.0}}, {"quantity": "largest rise", "definition": "Each method's own largest rise from one state to a later one, between the reactants and the products, among the states that it calculated. In r²SCAN+rVV10 it's from the surface before the step to the products apart.", "eV": {"r²SCAN+rVV10": 2.85, "rev-vdW-DF2": 2.32, "RPBE": 1.77}, "agreement": "The slab's 2 methods with dispersion span 0.53 eV, or 19% of r²SCAN+rVV10's value.", "zero_point_term_to_add_eV": {"r²SCAN+rVV10": -0.07}}, {"quantity": "reaction energy", "definition": "The energy of the products apart less that of the surface before the step. It's negative where the step releases energy. The surface after was relaxed from this path's end, and may not be in its lowest form.", "eV": {"r²SCAN+rVV10": 2.85, "rev-vdW-DF2": 2.32, "RPBE": 1.77}, "agreement": "The slab's 2 methods with dispersion agree on the sign, and span 0.53 eV, or 19% of r²SCAN+rVV10's value. RPBE, without dispersion, has the same sign as r²SCAN+rVV10.", "zero_point_term_to_add_eV": {"r²SCAN+rVV10": -0.07}}, {"quantity": "reaction energy before anything leaves", "definition": "The energy of the path's end less that of the surface before the step. The path's end may not be the adsorbed product's lowest form.", "eV": {"r²SCAN+rVV10": 0.21, "rev-vdW-DF2": 0.23, "RPBE": 0.24}, "agreement": "The slab's 2 methods with dispersion agree on the sign, and span 0.02 eV, or 10% of r²SCAN+rVV10's value. RPBE, without dispersion, has the same sign as r²SCAN+rVV10.", "zero_point_term_to_add_eV": {"r²SCAN+rVV10": -0.04}}, {"quantity": "desorption energy of what leaves", "definition": "The energy of the products apart less that of the path's end. It includes the surface's relaxation afterwards, and no barrier to it was searched for. The path's end may not be the adsorbed product's lowest form.", "eV": {"r²SCAN+rVV10": 2.64, "rev-vdW-DF2": 2.09, "RPBE": 1.53}, "agreement": "The slab's 2 methods with dispersion agree on the sign, and span 0.55 eV, or 21% of r²SCAN+rVV10's value. RPBE, without dispersion, has the same sign as r²SCAN+rVV10.", "zero_point_term_to_add_eV": {"r²SCAN+rVV10": -0.03}}], "rate_constants": {"about": "log₁₀ of rates in s⁻¹ over one saddle at one site, by harmonic transition-state theory. Each takes its method's energies, and r²SCAN+rVV10's quantum vibrations of the atoms that the zero-point terms cover, with those under 50 cm⁻¹ raised to that. The spread is that of the methods with dispersion. It isn't the whole error, since tunnelling, other paths, anharmonic motion and the other atoms' entropy are left out. None is given where a barrier is too low for the theory, or from a molecule that the method binds by under 3kT. They haven't been checked against measurements, and aren't rates of growth or etching.", "tables": [{"of": "From the surface before the step over the saddle. The products lie above this saddle, so the whole step can be far slower.", "rates": [{"celsius": 25, "log10_per_second": {"r²SCAN+rVV10": 8.9, "rev-vdW-DF2": 8.8, "RPBE": 8.8}, "spread_in_decades": 0.1}, {"celsius": 250, "log10_per_second": {"r²SCAN+rVV10": 10.4, "rev-vdW-DF2": 10.3, "RPBE": 10.3}, "spread_in_decades": 0.1}, {"celsius": 600, "log10_per_second": {"r²SCAN+rVV10": 11.2, "rev-vdW-DF2": 11.1, "RPBE": 11.1}, "spread_in_decades": 0.1}]}]}, "notes": ["A separate search found no form of the adsorbed product that lies more than 0.05 eV below the path's end in r²SCAN+rVV10."], "states": {"about": "All of these are r²SCAN+rVV10's, unless a key names another method. An atom's number is its place in the cell, and a bonded neighbour is any atom within about 1.3 times the sum of the covalent radii, which at a saddle can be a mere contact. Energies count from the surface before the step, with any arriving gas far away. An imaginary wavenumber is from DFT's curvature along a direction that the optimiser's model gave, so its size is a lower limit. Stiff vibrations are the harmonic ones above 1300 cm⁻¹, of the atoms around the reacting bonds alone. Where a molecule has no bound empty level, its LUMO is a state of its box. A d band's centre is taken from 10 eV below the Fermi level to 5 eV above. The dipole is the whole cell's, and is positive where its positive end is on top.", "in_order": [{"state": "the surface before the step", "is": "a minimum", "energy_eV": 0.0, "lengths_Å": {"Cu65–H66": 3.98, "Cu51–H66": 1.73, "Cu63–H66": 1.73, "Cu62–H66": 1.71}, "bonded_neighbours_Å": {"Cu51": "H66 1.73, 9 Cu at 2.52 to 2.58", "Cu62": "H66 1.71, 9 Cu at 2.51 to 2.55", "Cu63": "H66 1.73, 9 Cu at 2.51 to 2.55", "Cu65": "Cu53 2.34, Cu56 2.35, Cu52 2.36", "H66": "Cu62 1.71, Cu51 1.73, Cu63 1.73"}, "bader_charges_e": {"Cu51": 0.1, "Cu62": 0.08, "Cu63": 0.09, "Cu65": 0.05, "H66": -0.3}, "work_function_eV": 4.51, "d_band_centres_from_the_fermi_level_eV": {"Cu51": -2.79, "Cu62": -2.84, "Cu63": -2.83, "Cu65": -2.02}, "dipole_e_Å": 0.21}, {"state": "the path's start", "is": "a minimum", "energy_eV": 0.01, "lengths_Å": {"Cu65–H66": 3.99, "Cu51–H66": 1.73, "Cu63–H66": 1.73, "Cu62–H66": 1.72}, "other_bonds_since_the_reactants": "Cu49–Cu65 and Cu64–Cu65 formed, and Cu53–Cu65 and Cu56–Cu65 parted"}, {"state": "the saddle", "is": "a saddle", "energy_eV": 0.23, "lengths_Å": {"Cu65–H66": 1.98, "Cu51–H66": 1.78, "Cu63–H66": 1.78, "Cu62–H66": 1.8}, "angles_deg": {"Cu51–H66–Cu65": 88, "Cu63–H66–Cu65": 75, "Cu62–H66–Cu65": 164}, "imaginary_wavenumber_per_cm": 36, "bonded_neighbours_Å": {"Cu51": "H66 1.78, 10 Cu at 2.53 to 2.61", "Cu62": "H66 1.80, 9 Cu at 2.50 to 2.56", "Cu63": "H66 1.78, 10 Cu at 2.30 to 2.71", "Cu65": "Cu52 2.29, Cu63 2.30, Cu51 2.61, Cu64 2.82", "H66": "Cu51 1.78, Cu63 1.78, Cu62 1.80"}, "bader_charges_e": {"Cu51": 0.08, "Cu62": 0.06, "Cu63": 0.04, "Cu65": 0.13, "H66": -0.29}, "work_function_eV": 4.49, "dipole_e_Å": 0.22, "other_bonds_since_the_reactants": "Cu64–Cu65 formed, and Cu53–Cu65 and Cu56–Cu65 parted"}, {"state": "the path's end", "is": "a minimum", "energy_eV": 0.21, "lengths_Å": {"Cu65–H66": 1.83, "Cu51–H66": 1.81, "Cu63–H66": 1.81, "Cu62–H66": 1.79}, "bonded_neighbours_Å": {"Cu51": "H66 1.81, 10 Cu at 2.41 to 2.61", "Cu62": "H66 1.79, 9 Cu at 2.51 to 2.54", "Cu63": "H66 1.81, 10 Cu at 2.36 to 2.64", "Cu65": "H66 1.83, Cu52 2.31, Cu63 2.36, Cu51 2.41", "H66": "Cu62 1.79, Cu51 1.81, Cu63 1.81, Cu65 1.83"}, "bader_charges_e": {"Cu51": 0.06, "Cu62": 0.05, "Cu63": 0.05, "Cu65": 0.15, "H66": -0.28}, "work_function_eV": 4.47, "dipole_e_Å": 0.23, "other_bonds_since_the_reactants": "Cu51–Cu65 and Cu63–Cu65 formed, and Cu53–Cu65 and Cu56–Cu65 parted"}, {"state": "the surface after the step", "is": "a minimum", "bonded_neighbours_Å": {"Cu51": "9 Cu at 2.50 to 2.52", "Cu62": "9 Cu at 2.50 to 2.52", "Cu63": "9 Cu at 2.50 to 2.52"}, "bader_charges_e": {"Cu51": -0.03, "Cu62": -0.03, "Cu63": -0.03}, "work_function_eV": 4.93, "dipole_e_Å": 0.0}, {"state": "the leaving gas", "is": "a molecule of CuH", "lengths_Å": {"Cu65–H66": 1.44}, "stiff_vibrations_per_cm": [2052], "bonded_neighbours_Å": {"Cu65": "H66 1.44", "H66": "Cu65 1.44"}, "bader_charges_e": {"Cu65": 0.18, "H66": -0.18}, "homo_lumo_gap_eV": {"r²SCAN+rVV10": 2.95}}]}, "structures": {"about": "Positions in Å of the reacting groups and the atoms that hold them, with the vacuum along +z. The minima and saddles are r²SCAN+rVV10's. The slab is periodic in its plane, so two bonded atoms may be printed a cell apart.", "the path's start": "Cu49 -0.01 5.85 12.12; Cu51 2.51 1.45 12.19; Cu52 1.27 3.65 12.13; Cu62 1.25 -0.72 12.19; Cu63 -0.01 1.47 12.23; Cu64 -1.29 3.63 12.13; Cu65 -0.02 4.40 13.96; H66 1.26 0.72 13.12", "the saddle": "Cu49 -0.02 5.84 12.15; Cu51 2.47 1.49 12.26; Cu52 1.28 3.74 12.05; Cu62 1.25 -0.74 12.19; Cu63 -0.06 1.38 12.11; Cu64 -1.22 3.61 12.22; Cu65 0.75 2.53 13.93; H66 1.17 0.74 13.21", "the path's end": "Cu49 -0.02 5.84 12.14; Cu51 2.52 1.45 12.20; Cu52 1.26 3.72 12.07; Cu62 1.25 -0.74 12.18; Cu63 -0.04 1.43 12.16; Cu64 -1.24 3.63 12.18; Cu65 1.17 2.39 13.95; H66 1.24 0.71 13.24"}, "run_times": ["search for an adatom's site with the learned potential PET-MAD and D3(BJ), 2 runs (66 atoms): 201 to 434 s each on 16 vCPUs (AMD EPYC).", "r²SCAN+rVV10 relaxation, with the learned potential PET-MAD choosing the steps, 8 runs (64 to 66 atoms): 102 to 280 s each on 16 vCPUs (AMD EPYC, Intel Xeon).", "r²SCAN+rVV10 single point, with a search for lower electronic states, 11 runs (64 to 66 atoms): 437 to 1,284 s each on 16 vCPUs (AMD EPYC, Intel Xeon).", "r²SCAN+rVV10 relaxations of a molecule in the DFT code, from several shapes and spins (2 atoms): 174 s on 8 vCPUs (AMD EPYC).", "search for the step's paths with the learned potential PET-MAD and D3(BJ) (66 atoms): 606 s on 16 vCPUs (AMD EPYC).", "starts for a second search with the learned potential PET-MAD and D3(BJ) (66 atoms): 330 s on 8 vCPUs (AMD EPYC).", "searches for saddles and their ends with a learned potential, and not DFT, 6 runs (66 atoms): 21 to 42 s each on one shared H100.", "single points on a second search's paths with the learned potential PET-MAD and D3(BJ) (66 atoms): 39 s on 4 vCPUs (AMD EPYC).", "r²SCAN+rVV10 search for saddles and their ends in the DFT code, with the learned potential PET-MAD choosing the steps (66 atoms): 1,337 s on 16 vCPUs (AMD EPYC).", "r²SCAN+rVV10 relaxation of a molecule in the DFT code, with the learned potential PET-MAD choosing the steps, 2 runs (2 atoms): 23 to 26 s each on 8 vCPUs (Intel Xeon).", "r²SCAN+rVV10 single point of a molecule in the DFT code, with a search for lower electronic states, 2 runs (2 atoms): 28 to 42 s each on 8 vCPUs (AMD EPYC, Intel Xeon).", "rev-vdW-DF2 single point of a molecule in the DFT code, with a search for lower electronic states (2 atoms): 21 s on 8 vCPUs (AMD EPYC).", "RPBE single point of a molecule in the DFT code, with a search for lower electronic states (2 atoms): 8 s on 8 vCPUs (Intel Xeon).", "rev-vdW-DF2 single point, with a search for lower electronic states, 2 runs (66 atoms): 365 to 376 s each on 16 vCPUs (AMD EPYC).", "RPBE single point, with a search for lower electronic states, 2 runs (66 atoms): 194 to 251 s each on 16 vCPUs (AMD EPYC, Intel Xeon).", "rev-vdW-DF2 single points on 3 structures in the DFT code, with a search for lower electronic states (66 atoms): 603 s on 16 vCPUs (AMD EPYC).", "RPBE single points on 3 structures in the DFT code, with a search for lower electronic states (66 atoms): 834 s on 16 vCPUs (Intel Xeon).", "r²SCAN+rVV10 force constants by finite differences in the DFT code, 4 runs (64 to 66 atoms): 771 to 2,589 s each on 16 vCPUs (AMD EPYC, Intel Xeon).", "r²SCAN+rVV10 force constants by finite differences in the DFT code (2 atoms): 36 s on 8 vCPUs (Intel Xeon).", "relaxations with a learned potential, and not DFT (66 atoms): 1 s on one shared H100."]}